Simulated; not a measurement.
{"formula": "Yb4OCl6", "space_group": "P6_3mc", "property": "orbital make-up of the electronic states", "method": {"name": "r²SCAN, with Löwdin's projections of the states", "program": "our DFT code", "known_error": "In our tests on 61 crystals, our DFT code and VASP agreed within 0.05 eV on a centre and 1 point on a share nine times in ten, but another choice of orbitals often changes a share by 10 to 60% of itself, and typically moves a centre by 0.1 eV, or by 0.3 for an early metal's d and 0.7 for a metal's p."}, "notes": ["Our DFT code projects the states on free atoms' orbitals, made orthogonal by Löwdin's method, and our own script averages over energy, so counts and shares are approximate.", "A shell's centre is the mean energy of the middle 80% of its filled states, over all its element's atoms, and its marks are the means around their 10% and 90% points. Its count includes its share of the bonds, so a formally empty shell has one too.", "What a shell has below the lowest energy that is counted, as in the 2s bands of N, O and F, is left out, so its count can be short.", "Energies are from the valence-band top, and states are counted down to −12 eV. A shell may have gaps between its marks, so its centre is a mean and needn't be a level. Weight in a distant band can pull a mark far out, and the centre too.", "The shares of the highest filled and the lowest empty state are means over any states that are degenerate with them. Those within 0.3 eV can differ, since a flatter band nearby can outweigh that state.", "The d shell of Yb is wide enough to take in part of the neighbours' states, so its weight in the filled states can be too high.", "These states are calculated without spin–orbit coupling, which would split Yb 4f, and could mix or swap the make-up of the band edges.", "The remaining notes are on the crystal's structure and ground state.", "r²SCAN binds trivalent Yb too weakly, by about 0.6 eV for each Yb atom beyond its usual error, and divalent YbCl₂ by 0.4, in our tests against measurement.", "r²SCAN puts ytterbium's filled 4f states too high, so the real gap may be much wider than r²SCAN's.", "With spin–orbit coupling a gap in r²SCAN is usually too narrow, so it needn't be nearer the real one than the gap without."], "caution": "Some of these results are doubtful; see the notes after them.", "structure": {"cell": {"a": 9.051, "c": 6.819}, "sites": [["Yb", "2b", "1/3", "2/3", 0], ["Yb", "6c", 0.1976, 0.8024, 0.4334], ["O", "2b", "1/3", "2/3", 0.3256], ["Cl", "6c", 0.1384, 0.8616, 0.0464], ["Cl", "6c", 0.4643, 0.5357, 0.7213]], "relaxed_in": "r²SCAN", "starting_structure": "a calculated one from the Materials Project"}, "values": {"filled_shells": {"Yb 5d": {"electrons_per_atom": 0.9, "centre_eV": -6.7, "lower_mark_eV": -8.0, "upper_mark_eV": -4.0}, "Yb 4f": {"electrons_per_atom": 13.9, "centre_eV": -0.17, "lower_mark_eV": -0.3, "upper_mark_eV": -0.1}, "O 2p": {"electrons_per_atom": 4.9, "centre_eV": -5.34, "lower_mark_eV": -6.5, "upper_mark_eV": -5.0}, "Cl 3p": {"electrons_per_atom": 5.4, "centre_eV": -6.6, "lower_mark_eV": -7.9, "upper_mark_eV": -5.6}}, "shares_within_0.3_eV_of_the_valence_band_top_percent": {"Yb 4f": 99}, "shares_within_0.3_eV_of_the_conduction_band_bottom_percent": {"Yb 5d": 4, "Cl 3p": 2, "Yb 4f": 2, "the rest": 91}, "shares_of_the_highest_filled_state_percent": {"Yb 4f": 97, "O 2p": 1, "Cl 3p": 1, "Yb 5d": 1}, "shares_of_the_lowest_empty_state_percent": {"Yb 5d": 3, "Yb 4f": 3, "Cl 3p": 1, "the rest": 94}}, "ground_state": {"method": "r²SCAN", "program": "our DFT code", "energy_above_hull_meV_per_atom": 0, "magnetic_order": "none"}, "notes_on_the_results": {"notes": ["The rest of the states lies in shells that aren't named, such as most elements' outer s, or in no orbital, as between the atoms. At the conduction-band bottom it is so large that the named shells are a poor description. Most metals' empty p shells aren't projected on, so their neighbours' counts and shares take in part of that weight.", "The remaining notes are on the crystal's structure and ground state.", "The ground state's band edges weren't searched for again with spin–orbit coupling, so its gap with that may be too wide."]}, "run_times": {"this_property": ["Our DFT code, r²SCAN single point with density of states (22 atoms, 80 k-points, 392-point k-mesh for the density of states): 66 s on 16 vCPUs (AMD EPYC)."]}}